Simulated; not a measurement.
{"formula": "WTe2", "space_group": "P-6m2", "property": "band gap under pressure", "method": {"name": "r²SCAN+rVV10, from cells of slightly less and more volume with the shape and atoms relaxed, at 0 K", "program": "dft", "known_error": "In our tests of r²SCAN on nine mostly stiff crystals without moments, the gap's dE/d ln V was on average 1.0 eV from the measured one and its dE/dP 7 meV per GPa, though a soft crystal's error per GPa can be many times that."}, "notes": ["Its molecules, chains or layers are only weakly bound to one another, so the modulus, and any slope per GPa, is rough.", "The slopes leave out spin–orbit coupling, which can change them.", "The remaining notes are on the crystal's structure and ground state.", "Without spin–orbit coupling, a narrow gap in r²SCAN+rVV10 of a compound of Sb, Te, Hg or Tl can be too wide as well as too narrow.", "With spin–orbit coupling a gap in r²SCAN+rVV10 is usually too narrow, so it needn't be nearer the real one than the gap without."], "caution": "Some of these results are doubtful; see the notes after them.", "structure": {"cell": {"a": 3.538, "c": 22.061}, "sites": [["W", "1a", 0, 0, 0], ["W", "2h", "1/3", "2/3", 0.3222], ["Te", "2g", 0, 0, 0.2406], ["Te", "2g", 0, 0, 0.4038], ["Te", "2h", "1/3", "2/3", 0.0816]], "relaxed_in": "r²SCAN+rVV10", "starting_structure": "a calculated one from the Alexandria database"}, "values": {"gap_slope_with_pressure_meV_per_GPa": -64.9, "gap_slope_with_log_volume_eV": 1.93, "least_direct_gap_slope_with_log_volume_eV": -0.88, "hydrostatic_bulk_modulus_GPa": 29.7}, "ground_state": {"method": "r²SCAN+rVV10", "program": "dft", "energy_above_hull_meV_per_atom": 42, "band_gap_eV": 1.02, "band_gap_with_spin_orbit_eV": 0.77, "magnetic_order": "none"}, "notes_on_the_results": {"notes": ["With 2% less and more volume (steps of 0.02 in ln V), and the shape and atoms relaxed, the pressure changes by +0.67 and −0.52 GPa, which is a bulk modulus of 29.7 GPa. Each 1% of volume changes a by 0.14% and c by 0.71%.", "The r²SCAN+rVV10 gap changes by −39 meV when squeezed and by +38 meV when stretched, so dE/d ln V is 1.93 eV and dE/dP is −64.9 meV per GPa.", "The least direct gap changes by +17 meV when squeezed and by −18 meV when stretched, so its dE/d ln V is −0.88 eV and its dE/dP is 29.6 meV per GPa.", "A small strain leads to a lower energy, so the structure may be unstable, and these results are for it with its symmetry kept.", "A slope of under 1 eV in the volume is within the method's error, so even its sign is unsure.", "The remaining notes are on the crystal's structure and ground state.", "The crystal lies 42 meV per atom above another structure of this formula, one from the Materials Project in space group Pmn2_1."]}, "run_times": {"this_property": ["r²SCAN+rVV10 relaxation in a fixed cell, 5 runs (9 atoms, 242 k-points): from 9 s (1 step) to 23 s (5 steps) on 16 vCPUs (AMD EPYC), summing to 71 s.", "r²SCAN+rVV10 single point with band energies, 3 runs (9 atoms, bands at 27 k-points): from 16 s (49 k-points) to 22 s (98 k-points) on 4 vCPUs (AMD EPYC), summing to 54 s.", "Together these used 23 vCPU-minutes."]}}